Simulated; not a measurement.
{"material": "amorphous SiO₂/largely crystalline HfO₂ with an oxide layer of 50% In and 50% Th", "family": "dipole layers between amorphous silica and largely crystalline hafnia", "design": {"dopant": "Th", "codopant": "In", "share": 50}, "added_cations_1e14_per_cm2": {"In": 3.63, "Th": 3.63}, "method": "Learned potentials made this structure. NEP89 quenched the two films, and PET-MAD relaxed them, and then, with every mass set to 25 u, melted the middle of the stack at 5000 K, held it at 3200 K for 4.5 ps, cooled it to 1400 K in 9 ps and then to 100 K, and relaxed it. r²SCAN at 500 eV (PAW, Γ point, dipole correction) then relaxed it for up to 12 steps, towards 0.12 eV/Å. Atoms tagged 0 stayed where the potentials put them, and those tagged 2 moved as one body. The undoped stacks' and crystalline oxides' values were calculated beforehand in the DFT code, with the same PAW files. A threshold shift is the vacuum step of a blank, which is the same stack with a layer of HfO₂, less this stack's.", "check_against_measurements": "This method missed its check: for six elements, differences between mean shifts were 0.32 V off, where 0.25 was allowed and predicting no change gives 0.44. That supports a large change's direction, and not its size. The other quantities are unchecked. No measured shift was compared for In. No measured shift was compared for Th.", "limits": "There is no silicon channel, gate metal or fixed charge, and the layer was put at the interface by hand. The potentials have no explicit long-range electrostatics. PET-MAD's energies favour large dipoles more than r²SCAN's do, so it probably exaggerates differences between layers. The slab's free faces can set its gap. The melt's height is fixed by an assumed volume for each oxide, which the added thickness mostly repeats.", "note": "This is one small glass. Its step scatters from glass to glass by 0.6 to 1.2 V, depending on the layer, so only the mean of many is a prediction. A state's shares are as the DFT code divides it among the atoms, and another division would give other shares.", "zero_of_the_shifts": "The blank only adds HfO₂ to HfO₂, which should shift nothing, yet its vacuum step lies 0.26 ± 0.05 V from that of the stack with no layer, for an unknown cause. So the zero of these shifts is unsure by about that much, and those from the blank were mostly more negative than the measured ones. This layer's mean shift is negative from the blank and positive from the stack with no layer, so the calculation doesn't show which way it moves a threshold.", "threshold_shift_of_all_cells_V": {"mean": -0.2, "standard_error": 0.065, "cells": 126, "mean_from_the_stack_with_no_layer": 0.063}, "r2SCAN": {"vacuum_step_hafnia_less_silica_eV": -1.778, "slab_gap_eV": 3.699, "highest_filled_state_shares": {"O": 0.96, "Si": 0.03, "Hf": 0.0, "Th": 0.0, "In": 0.01}, "lowest_empty_state_shares": {"O": 0.57, "Si": 0.02, "Hf": 0.04, "Th": 0.07, "In": 0.29}, "threshold_shift_V": -0.044, "largest_force_left_eV_per_angstrom": 0.113, "dopants": {"In": {"effective_coordination_number": 4.73, "oxygen_bond_angstrom": 2.11, "share_of_its_oxygens_on_Si": 0.53, "share_of_its_oxygens_on_Hf": 0.4}, "Th": {"effective_coordination_number": 6.1, "oxygen_bond_angstrom": 2.341, "share_of_its_oxygens_on_Si": 0.33, "share_of_its_oxygens_on_Hf": 0.75}}, "Si_O_Si_bridges": 40, "oxygens_on_one_Si": 16, "O_O_bonds": 0}, "structure_from_the_learned_potentials": {"cell_angstrom": [10.5, 10.5, 29.0], "elements": "O O Si O O O O O O Si Si Si Si O O Si O Si O O O Si Si O O Si O O Si O O O O Si O Si Si O O Si O O O O O O O O Si O O O Si O O O O Si Si Si Si O Si Si O O O O O Si O O Hf O O Hf O Hf Hf O O O Hf Hf O O Hf O Hf O Hf O O O Hf O Hf O O O O O Hf O O O O O O O O O O O O O O O O Hf O O Hf Hf O O O Hf O O Hf Hf O O O Hf O O Hf Hf O Hf Hf Hf O O Th O O In In O Th Th O O O O O O Th In O O O In", "tags": "1100100101001000111011101110101010011110011010010110010101100001001110102121212121212111222222121111122122221112111121111112112222112222122121221111111111111111111111", "positions_angstrom": [[3.657, 1.537, 15.993], [4.212, 8.484, 9.812], [0.344, 5.976, 6.138], [9.718, 9.804, 5.326], [3.415, 4.574, 9.885], [4.152, 6.838, 7.825], [7.251, 0.693, 5.211], [8.947, 4.691, 11.309], [0.529, 8.757, 7.445], [6.595, 9.846, 11.284], [0.458, 9.596, 8.817], [3.5, 6.407, 6.398], [5.703, 6.886, 12.25], [6.832, 5.11, 6.688], [0.654, 3.058, 7.869], [5.507, 4.121, 6.556], [6.683, 10.251, 9.718], [9.247, 8.746, 11.161], [7.806, 5.537, 9.071], [6.113, 8.684, 7.83], [2.96, 2.215, 8.741], [4.122, 3.241, 9.245], [8.042, 5.845, 10.627], [4.323, 5.068, 5.941], [10.319, 8.536, 12.306], [2.808, 8.76, 13.588], [5.753, 0.531, 12.058], [5.189, 3.599, 8.064], [1.315, 2.034, 8.944], [5.562, 2.706, 5.684], [6.718, 5.839, 11.558], [8.28, 10.356, 7.414], [8.133, 9.775, 11.76], [6.818, 10.139, 8.097], [4.544, 0.043, 5.294], [2.783, 2.893, 15.789], [4.906, 1.984, 11.984], [4.302, 6.32, 11.756], [9.67, 9.344, 9.727], [5.759, 1.071, 5.848], [3.595, 9.379, 7.445], [2.183, 6.84, 10.585], [10.182, 3.056, 12.906], [9.48, 6.137, 7.067], [1.002, 2.282, 10.486], [8.721, 3.647, 7.418], [3.735, 7.748, 5.436], [1.728, 9.241, 9.736], [0.486, 8.895, 5.811], [1.504, 9.373, 14.284], [8.622, 7.318, 10.765], [1.92, 6.02, 6.615], [4.563, 8.34, 8.249], [4.208, 9.112, 14.357], [1.916, 9.595, 5.366], [4.976, 2.6, 10.503], [0.292, 7.362, 5.241], [2.763, 8.377, 10.572], [9.428, 4.533, 12.847], [8.717, 0.44, 5.942], [3.476, 9.358, 5.816], [0.119, 4.393, 5.659], [10.071, 3.192, 6.653], [3.041, 5.562, 11.116], [9.642, 1.796, 5.941], [0.574, 0.648, 8.441], [3.008, 9.072, 12.007], [5.604, 2.785, 13.25], [3.445, 1.591, 12.542], [8.234, 5.179, 7.555], [5.985, 8.422, 11.804], [5.866, 0.78, 7.444], [6.818, 5.894, 22.263], [0.032, 8.46, 19.166], [5.07, 7.007, 21.972], [5.268, 7.755, 15.665], [6.817, 4.521, 23.735], [5.015, 4.146, 19.724], [1.571, 3.23, 23.363], [6.555, 6.284, 16.285], [3.32, 4.521, 23.734], [10.259, 0.344, 20.055], [8.57, 8.48, 23.359], [3.448, 1.572, 18.325], [1.572, 9.736, 21.776], [3.402, 0.386, 20.106], [8.621, 4.241, 19.649], [8.352, 0.22, 17.953], [3.318, 5.894, 22.26], [3.319, 9.771, 23.735], [10.32, 0.647, 22.259], [10.319, 4.524, 23.736], [3.32, 2.08, 23.789], [6.82, 7.33, 23.788], [0.287, 7.714, 14.058], [1.571, 4.485, 21.779], [6.832, 6.769, 18.429], [0.029, 3.206, 19.51], [7.675, 0.507, 14.224], [8.443, 2.85, 18.078], [6.787, 8.32, 19.914], [8.568, 4.485, 21.78], [8.57, 3.23, 23.362], [10.284, 5.622, 20.144], [10.32, 2.082, 23.787], [3.319, 7.33, 23.785], [5.07, 1.759, 21.972], [10.32, 7.333, 23.787], [6.373, 9.432, 15.812], [10.256, 5.809, 13.301], [8.489, 5.495, 18.069], [8.568, 9.735, 21.775], [2.009, 2.902, 17.249], [1.764, 0.303, 18.092], [6.851, 0.366, 20.059], [5.085, 2.815, 18.155], [8.569, 7.01, 21.971], [5.117, 0.312, 18.099], [6.821, 3.081, 19.966], [6.79, 1.724, 18.448], [3.37, 5.639, 20.153], [5.085, 5.485, 18.253], [1.554, 9.64, 19.703], [6.819, 0.644, 22.262], [3.13, 3.102, 19.693], [1.689, 5.831, 18.174], [10.319, 9.773, 23.728], [1.571, 8.48, 23.359], [5.069, 9.732, 21.778], [1.571, 1.762, 21.972], [8.533, 9.442, 19.564], [1.558, 4.511, 19.709], [5.07, 4.483, 21.777], [6.82, 2.08, 23.788], [6.82, 9.771, 23.734], [5.07, 8.478, 23.361], [3.791, 4.192, 15.49], [8.569, 1.761, 21.971], [3.319, 0.645, 22.263], [3.517, 6.748, 18.23], [1.569, 7.01, 21.97], [5.093, 9.456, 19.579], [10.318, 5.896, 22.263], [5.07, 3.229, 23.361], [8.214, 4.136, 13.942], [1.732, 3.109, 14.572], [10.374, 1.656, 17.881], [9.829, 1.132, 15.782], [3.176, 8.394, 19.407], [1.698, 2.666, 12.347], [8.916, 2.091, 14.24], [9.594, 8.287, 15.568], [6.163, 4.368, 15.059], [10.192, 6.877, 17.465], [6.869, 5.597, 20.123], [3.53, 6.979, 16.241], [5.226, 8.054, 17.912], [2.344, 7.175, 13.598], [6.556, 2.412, 15.936], [8.296, 8.132, 17.948], [5.457, 0.7, 14.7], [2.207, 5.306, 14.46], [0.769, 6.281, 15.621], [5.709, 6.673, 13.874], [2.381, 4.674, 12.322], [8.428, 9.908, 15.924]]}, "structure_after_r2SCAN": {"cell_angstrom": [10.5, 10.5, 29.0], "elements": "O O Si O O O O O O Si Si Si Si O O Si O Si O O O Si Si O O Si O O Si O O O O Si O Si Si O O Si O O O O O O O O Si O O O Si O O O O Si Si Si Si O Si Si O O O O O Si O O Hf O O Hf O Hf Hf O O O Hf Hf O O Hf O Hf O Hf O O O Hf O Hf O O O O O Hf O O O O O O O O O O O O O O O O Hf O O Hf Hf O O O Hf O O Hf Hf O O O Hf O O Hf Hf O Hf Hf Hf O O Th O O In In O Th Th O O O O O O Th In O O O In", "tags": "1100100101001000111011101110101010011110011010010110010101100001001110102121212121212111222222121111122122221112111121111112112222112222122121221111111111111111111111", "positions_angstrom": [[3.878, 1.379, 15.813], [4.239, 8.54, 9.8], [0.344, 5.976, 6.138], [9.718, 9.804, 5.326], [3.285, 4.449, 9.764], [4.152, 6.838, 7.825], [7.251, 0.693, 5.211], [9.065, 4.464, 11.128], [0.529, 8.757, 7.445], [6.634, 9.696, 11.241], [0.458, 9.596, 8.817], [3.5, 6.407, 6.398], [5.83, 6.763, 12.118], [6.832, 5.11, 6.688], [0.654, 3.058, 7.869], [5.507, 4.121, 6.556], [6.752, 10.21, 9.716], [9.405, 8.612, 11.089], [7.786, 5.526, 9.064], [6.113, 8.684, 7.83], [3.002, 2.113, 8.601], [4.103, 3.16, 9.182], [8.313, 5.776, 10.554], [4.323, 5.068, 5.941], [10.499, 8.582, 12.239], [2.983, 8.718, 13.544], [5.894, 0.458, 11.999], [5.189, 3.599, 8.064], [1.364, 2.014, 8.9], [5.562, 2.706, 5.684], [7.17, 6.013, 11.668], [8.28, 10.356, 7.414], [8.125, 9.369, 11.736], [6.818, 10.139, 8.097], [4.544, 0.043, 5.294], [3.026, 2.756, 15.649], [5.046, 1.915, 11.931], [4.691, 6.02, 11.296], [9.659, 9.419, 9.722], [5.759, 1.071, 5.848], [3.595, 9.379, 7.445], [2.356, 6.821, 10.641], [10.408, 2.996, 12.792], [9.48, 6.137, 7.067], [1.189, 2.264, 10.461], [8.721, 3.647, 7.418], [3.735, 7.748, 5.436], [1.705, 9.168, 9.738], [0.486, 8.895, 5.811], [1.69, 9.203, 14.337], [9.18, 7.11, 10.54], [1.92, 6.02, 6.615], [4.563, 8.34, 8.249], [4.399, 9.025, 14.304], [1.916, 9.595, 5.366], [4.968, 2.544, 10.454], [0.292, 7.362, 5.241], [2.809, 8.394, 10.574], [9.587, 4.419, 12.667], [8.717, 0.44, 5.942], [3.476, 9.358, 5.816], [0.119, 4.393, 5.659], [10.071, 3.192, 6.653], [3.204, 5.485, 11.008], [9.642, 1.796, 5.941], [0.574, 0.648, 8.441], [3.072, 9.147, 11.98], [5.823, 2.718, 13.149], [3.632, 1.515, 12.58], [8.234, 5.179, 7.555], [5.873, 8.353, 11.793], [5.866, 0.78, 7.444], [7.171, 5.632, 21.948], [0.405, 8.229, 18.832], [5.422, 6.746, 21.657], [5.535, 7.602, 15.455], [7.169, 4.259, 23.42], [5.385, 3.907, 19.423], [1.923, 2.969, 23.048], [6.892, 6.183, 15.994], [3.673, 4.26, 23.419], [10.6, 0.091, 19.748], [8.922, 8.219, 23.044], [3.786, 1.344, 18.078], [1.924, 9.474, 21.461], [3.771, 0.13, 19.811], [8.968, 3.979, 19.336], [8.686, -0.034, 17.631], [3.67, 5.632, 21.945], [3.671, 9.509, 23.42], [10.672, 0.386, 21.944], [10.672, 4.262, 23.42], [3.672, 1.819, 23.474], [7.172, 7.068, 23.473], [0.517, 7.522, 13.85], [1.923, 4.223, 21.464], [7.159, 6.543, 18.149], [0.347, 2.931, 19.247], [7.927, 0.384, 13.969], [8.821, 2.605, 17.756], [7.093, 8.081, 19.633], [8.92, 4.224, 21.465], [8.922, 2.968, 23.047], [10.63, 5.37, 19.804], [10.672, 1.82, 23.472], [3.671, 7.068, 23.47], [5.422, 1.497, 21.657], [10.672, 7.071, 23.472], [6.714, 9.215, 15.522], [10.289, 5.789, 13.017], [8.767, 5.225, 17.751], [8.92, 9.473, 21.46], [2.303, 2.76, 17.148], [2.118, 0.077, 17.814], [7.187, 0.121, 19.728], [5.404, 2.587, 17.886], [8.921, 6.748, 21.656], [5.447, 0.081, 17.754], [7.185, 2.835, 19.625], [7.133, 1.509, 18.07], [3.722, 5.386, 19.839], [5.434, 5.24, 17.927], [1.902, 9.386, 19.397], [7.171, 0.383, 21.947], [3.509, 2.844, 19.488], [2.037, 5.554, 17.878], [10.671, 9.512, 23.413], [1.923, 8.219, 23.044], [5.421, 9.47, 21.463], [1.923, 1.5, 21.657], [8.852, 9.215, 19.268], [1.911, 4.194, 19.376], [5.423, 4.221, 21.462], [7.172, 1.818, 23.473], [7.172, 9.51, 23.419], [5.422, 8.216, 23.046], [4.119, 3.987, 15.403], [8.921, 1.499, 21.656], [3.671, 0.383, 21.948], [3.836, 6.484, 17.997], [1.921, 6.748, 21.655], [5.437, 9.239, 19.268], [10.671, 5.634, 21.948], [5.423, 2.968, 23.046], [8.42, 4.006, 13.81], [1.958, 3.056, 14.496], [10.712, 1.379, 17.595], [10.15, 0.929, 15.496], [3.511, 8.147, 19.131], [1.932, 2.649, 12.311], [9.15, 1.969, 14.063], [9.821, 8.023, 15.365], [6.418, 4.209, 14.943], [10.507, 6.601, 17.229], [7.2, 5.35, 19.827], [3.797, 6.698, 15.987], [5.52, 7.824, 17.628], [2.625, 7.113, 13.404], [6.877, 2.157, 15.808], [8.644, 7.86, 17.744], [5.716, 0.532, 14.58], [2.737, 5.327, 14.45], [1.024, 6.053, 15.345], [5.642, 6.429, 13.71], [2.696, 4.639, 12.318], [8.759, 9.723, 15.564]]}, "run_times": ["melt and quench of 2 cells with the learned potential PET-MAD, 64 runs (166 atoms): 2,127 to 7,478 s each on 4 vCPUs (AMD EPYC, Intel Xeon).", "r²SCAN relaxation, 128 runs (166 atoms): 109 to 1,569 s each on 16 vCPUs (AMD EPYC, Intel Xeon).", "HSE06 single point, 4 runs (166 atoms): 486 to 1,029 s each on 16 vCPUs (AMD EPYC, Intel Xeon)."]}